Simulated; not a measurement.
{"formula": "C24H16Cu4N30", "space_group": "P-1", "property": "relaxed structure and formation energy", "method": {"name": "r²SCAN+rVV10", "program": "dft", "known_error": "On molecular and organic crystals with hydrogen in our tests, none with a Hubbard U, it put 14 formation energies 0.1 eV per atom below their measured enthalpies, and made volumes 5% too small, on average. Its competing phases and elements may have used any of our builds. Put on one zero, their energies agreed within 0.13 meV per atom in nine of ten, but about one magnetic run in fifty ended in another state."}, "notes": ["The hull is built from a list of measured and predicted phases of these elements, in the same method. Most of those were relaxed by a learned potential and then loosely by DFT, which in a few left the potential's cell as it was.", "In our tests the cohesive energies of 22 transition metals missed by 0.4 eV per atom on average, and a compound carries its elements' errors in proportion.", "The formation energy leaves out zero-point energy, which matters with so much hydrogen.", "An organic compound can lie far above the hull and still keep, since its bonds change only over high barriers.", "The groups are judged by their atoms' distances, and leave out bonds to metals.", "A label such as Cu1 counts that element's sites, in the structure's order.", "The formation energy is relative to fcc Cu, graphite, N₂ molecules and H₂ molecules.", "Our list of phases has no other structure of this formula, so none was compared.", "r²SCAN makes azides too stable beside N₂. In our tests without dispersion, 11 metal azides all came out below their measured formation enthalpies (Gray and Waddington, 1956, Proc. R. Soc. Lond. A 235, 106), by 0.5 to 1.1 eV for each N₃ group. So an azide can seem stable though the real one would release energy by giving off N₂.", "Without a U, the gap in r²SCAN+rVV10 of a compound with moments on an open d shell can be several times too narrow.", "r²SCAN+rVV10 can choose the wrong magnetic order, or give one to a crystal that really has none."], "caution": "Some of these results are doubtful; see the notes after them.", "values": {"formation_energy_eV_per_atom": 0.251, "energy_above_hull_meV_per_atom": 385, "cohesive_energy_eV_per_atom": 4.92, "band_gap_eV": 0.82, "gap_is_direct": false, "least_direct_gap_eV": 1.08, "density_g_per_cm3": 2.05, "volume_Å3_per_atom": 10.73, "magnetic_order": "ferromagnetic", "kind_of_order_is_decided_in_this_method": false, "net_moment_μB_per_formula_unit": 2.0, "covalent_groups_of_non_metals_per_formula_unit": {"C24H16N6": 1, "N3": 8}, "dimensions_of_bonding": 2, "is_polar": false, "nearest_neighbours_Å": {"C–H": 1.08, "N–N": 1.15, "C–N": 1.33, "Cu–N": 1.94}, "neighbours": {"Cu1": "5 N (4 at 1.94 to 1.99 and 1 at 2.59 Å) [1 more N at 2.72 Å]", "Cu2": "6 N (4 at 1.94 to 2.02 and 2 at 2.44 to 2.54 Å) [1 more N at 2.83 Å]", "C1, C3, C5 and C8": "1 N at 1.34 to 1.36 Å and 2 C at 1.39 to 1.48 Å", "C2, C4, C6, C9, C10 and C12": "1 H at 1.08 Å and 2 C at 1.39 Å (C–C–C 119°)", "C7 and C11": "1 H at 1.08 Å, 1 N at 1.33 Å and 1 C at 1.39 Å (N–C–C 122°)", "N1, N9, N10 and N12": "2 N at 1.15 to 1.20 Å (174 to 179° apart)", "N2 and N11": "1 N at 1.15 to 1.16 Å", "N3": "1 N at 1.20 Å and 2 Cu at 1.96 and 2.54 Å", "N4": "1 N at 1.20 Å and 2 Cu at 1.98 and 1.99 Å", "N5, N7 and N13": "2 C at 1.33 to 1.36 Å (120 to 125° apart) and 1 Cu at 1.96 to 2.02 Å", "N6 and N15": "1 N at 1.19 Å and 1 Cu at 1.94 Å (N–N–Cu 128 to 129°)", "N8 and N14": "1 N at 1.16 Å and 1 Cu at 2.44 to 2.59 Å (N–N–Cu 111 to 123°)", "H1, H2, H3, H4, H5, H6, H7 and H8": "1 C at 1.08 Å"}, "shortest_distances_of_other_pairs_Å": {"Cu–C": 2.83, "Cu–Cu": 3.07}, "lowest_mixture_of_other_formulas": [{"formula": "C3H6N6", "space_group": "P2_1/c", "share_of_atoms": 0.54, "formation_energy_eV_per_atom": -0.23}, {"formula": "C", "share_of_atoms": 0.216}, {"formula": "N2", "space_group": "P4_2/mnm", "share_of_atoms": 0.189, "formation_energy_eV_per_atom": -0.047, "structure_is_from": "the Materials Project"}, {"formula": "Cu", "share_of_atoms": 0.054}], "energy_above_that_mixture_meV_per_atom": 385}, "structure": {"cell": {"a": 7.861, "b": 9.385, "c": 11.688, "alpha": 72.43, "beta": 84.32, "gamma": 75.16}, "sites": [["Cu", "2i", 0.0339, 0.0494, 0.3639], ["Cu", "2i", 0.3278, 0.9263, 0.8165], ["C", "2i", 0.0257, 0.1126, 0.8971], ["C", "2i", 0.0334, 0.3769, 0.7551], ["C", "2i", 0.085, 0.2172, 0.7881], ["C", "2i", 0.1012, 0.4598, 0.6488], ["C", "2i", 0.1311, 0.8667, 0.0342], ["C", "2i", 0.2193, 0.3816, 0.5791], ["C", "2i", 0.2722, 0.2222, 0.6208], ["C", "2i", 0.2954, 0.7449, 0.0587], ["C", "2i", 0.3492, 0.6488, 0.1718], ["C", "2i", 0.3664, 0.432, 0.9136], ["C", "2i", 0.4298, 0.3371, 0.0244], ["C", "2i", 0.4794, 0.4405, 0.8143], ["N", "2i", 0.0284, 0.7417, 0.8555], ["N", "2i", 0.0397, 0.3158, 0.0567], ["N", "2i", 0.1075, 0.7978, 0.7676], ["N", "2i", 0.15, 0.9076, 0.5142], ["N", "2i", 0.146, 0.9797, 0.9342], ["N", "2i", 0.1915, 0.9332, 0.2676], ["N", "2i", 0.2083, 0.1427, 0.7231], ["N", "2i", 0.2288, 0.2449, 0.325], ["N", "2i", 0.2656, 0.7934, 0.5205], ["N", "2i", 0.3092, 0.9681, 0.2017], ["N", "2i", 0.3772, 0.686, 0.5252], ["N", "2i", 0.3774, 0.185, 0.3191], ["N", "2i", 0.4062, 0.7486, 0.9619], ["N", "2i", 0.4247, 0.9915, 0.1345], ["N", "2i", 0.4711, 0.8782, 0.6815], ["H", "2i", 0.055, 0.5641, 0.1878], ["H", "2i", 0.061, 0.5843, 0.6223], ["H", "2i", 0.2301, 0.4945, 0.9078], ["H", "2i", 0.2758, 0.4415, 0.4962], ["H", "2i", 0.2626, 0.6511, 0.2491], ["H", "2i", 0.3696, 0.1548, 0.5733], ["H", "2i", 0.345, 0.3275, 0.1038], ["H", "2i", 0.4349, 0.5136, 0.7261]], "relaxed_in": "r²SCAN+rVV10", "before_relaxation": {"source": "a measured one from the Crystallography Open Database", "space_group": "P-1", "cell": {"a": 7.99, "b": 9.741, "c": 11.823, "alpha": 72.44, "beta": 83.63, "gamma": 73.7}, "sites": [["Cu", "2i", 0.0355, 0.0469, 0.3639], ["Cu", "2i", 0.3261, 0.9237, 0.8151], ["C", "2i", 0.0242, 0.109, 0.8982], ["C", "2i", 0.0325, 0.3653, 0.7602], ["C", "2i", 0.0827, 0.2115, 0.7902], ["C", "2i", 0.1013, 0.4449, 0.6572], ["C", "2i", 0.1319, 0.8702, 0.033], ["C", "2i", 0.2179, 0.3703, 0.587], ["C", "2i", 0.2707, 0.2166, 0.6248], ["C", "2i", 0.2972, 0.7484, 0.0588], ["C", "2i", 0.3503, 0.6568, 0.1685], ["C", "2i", 0.3703, 0.4302, 0.9176], ["C", "2i", 0.4315, 0.3383, 0.0252], ["C", "2i", 0.4808, 0.4351, 0.8185], ["N", "2i", 0.0292, 0.7455, 0.8538], ["N", "2i", 0.0338, 0.3139, 0.0596], ["N", "2i", 0.1049, 0.8047, 0.7671], ["N", "2i", 0.1318, 0.8942, 0.5118], ["N", "2i", 0.1455, 0.979, 0.9346], ["N", "2i", 0.1956, 0.936, 0.2655], ["N", "2i", 0.2061, 0.1373, 0.7244], ["N", "2i", 0.2338, 0.2402, 0.3308], ["N", "2i", 0.2539, 0.7847, 0.5193], ["N", "2i", 0.3138, 0.9686, 0.2025], ["N", "2i", 0.3669, 0.6841, 0.525], ["N", "2i", 0.3804, 0.1866, 0.3211], ["N", "2i", 0.4062, 0.7511, 0.9606], ["N", "2i", 0.4281, 0.9911, 0.1381], ["N", "2i", 0.4698, 0.8725, 0.6824], ["H", "2i", 0.0462, 0.5856, 0.1916], ["H", "2i", 0.0691, 0.5486, 0.6354], ["H", "2i", 0.2558, 0.4888, 0.9111], ["H", "2i", 0.2603, 0.4226, 0.5153], ["H", "2i", 0.2739, 0.656, 0.2339], ["H", "2i", 0.3539, 0.1663, 0.5795], ["H", "2i", 0.3572, 0.3377, 0.0916], ["H", "2i", 0.4428, 0.4987, 0.7446]]}}, "measured": ["Measured at an unlisted temperature: a = 7.990 Å, b = 9.741 Å, c = 11.823 Å, α = 72.44°, β = 83.63° and γ = 73.70° (Inorganic Chemistry, 2003; COD 4312758). The relaxed volume is 5.6% smaller. In the measured cell, the relaxed fractional coordinates put every atom but H within 0.23 Å of its measured place, and every H within 0.33 Å. A measured place of H is often rough, above all where it was found with X-rays, which hardly see H and put it too near the atom that it is bonded to. One N atom's nearest N in the measured crystal lies at 1.12 Å, and in the relaxed one those two lie 1.15 Å apart. Either the calculation or the measurement may be at fault, since published coordinates are often much less sure than the cell."], "notes_on_the_results": {"notes": ["DFT reaches this structure both by itself and after a learned potential has taken the relaxation's first steps. No distortion of lower symmetry was looked for, except any that an order of spins or orbitals brings, so the crystal may be unstable against one.", "The formula unit of a net moment is C12H8Cu2N15.", "Another state ties with parallel spins, which are shown by convention.", "Its volume ends 6% smaller than in the measured structure from which it began. The calculation leaves out thermal and zero-point expansion.", "Through its 5 N, Cu1 shares an edge with 1 Cu, and a corner with 1 Cu (Cu–N–Cu 107°). Through its 6 N, Cu2 shares a corner with 1 Cu (Cu–N–Cu 107°). That count leaves out C.", "The strongest bonds, judged by their lengths, form layers, and the shortest contact between those is N–H at 2.39 Å. Between atoms other than H it is N–N at 3.22 Å.", "The magnetic order is undecided, since the lowest states are too close to rank with confidence.", "The band gap runs from the top of the valence bands at the zone-boundary point k = (0.5, 0, 0) in the majority spin to the bottom of the conduction bands at the zone-boundary point k = (0, 0, 0.5) in the other. The least direct gap within one spin lies at the zone-boundary point k = (0, 0, 0.5). Here k is in the reciprocal axes of the conventional cell."]}, "run_times": {"relaxation_and_ground_state": ["The learned potential PET-MAD, first guess at the structure, which DFT may not use (74 atoms): 81 s on 4 vCPUs (AMD EPYC).", "r²SCAN+rVV10 single point, 46 runs: from 11 s (74 atoms, 18 k-points, light settings) to 99 s (74 atoms, 64 k-points, spin-polarised) on 16 vCPUs, summing to 25 min.", "r²SCAN+rVV10 relaxation, 12 runs (spin-polarised): from 26 s (74 atoms, 24 k-points, 2 steps) to 11 min (148 atoms, 18 k-points, 14 steps) on 16 vCPUs, summing to 35 min.", "r²SCAN+rVV10 single point with band energies, 2 runs (74 atoms, 64 k-points, spin-polarised): 1.9 min (bands at 77 k-points) and 2.9 min (bands at 116 k-points) on 16 vCPUs (AMD EPYC).", "Together these used 17 vCPU-hours."]}}